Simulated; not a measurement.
{"formula": "BaSiAs2", "space_group": "I-42d", "property": "phonon spectrum", "method": {"name": "harmonic phonons by finite displacements in r²SCAN+rVV10", "program": "The DFT code for the forces and phonopy 4.13 for the dynamical matrices, with our own scripts for the force constants, their interpolation and the sums", "known_error": "In our tests of r²SCAN on insulators without moments, the highest optical frequency at Γ, without any longitudinal shift, was typically 1.3% from the measured one (91 crystals) and the entropy at 298 K 1.2% (62), with nine in ten within about 6 and 4%, but one soft polar mode was 30% too low. Those tests had phonopy's usual interpolation, and not this one, which hasn't been tested against measurement. It's least sure for the softest sound waves, which it can make too stiff or too soft, and so for the displacements, above all in layers, chains or molecules."}, "notes": ["The force constants are from frozen waves at 4 distinct wavevectors, on a superlattice that is at least 13 Å across.", "The LO–TO splitting is from Born charges and ε∞ found by perturbation theory with r²SCAN.", "The optical frequencies at Γ are without the shift of the longitudinal modes.", "The sums over the modes are given whether or not the crystal survives to each temperature, and leave out anharmonicity and thermal expansion.", "An instability between the calculated wavevectors could be missed, as could a weak one to a uniform strain.", "The Debye temperature is that of a Debye spectrum with the same mean frequency, and can lie far from the usual one, which rests on the sound waves.", "Wavevectors q are in the reciprocal axes of the conventional cell."], "caution": "The crystal's structure or ground state is in some doubt; see the notes after the results.", "values": {"has_imaginary_modes": false, "highest_frequency_cm-1": 408, "optical_frequencies_at_gamma_cm-1": [69, 69, 70, 82, 92, 96, 96, 111, 111, 139, 162, 162, 171, 196, 224, 313, 330, 374, 374, 387, 387], "highest_longitudinal_frequency_at_gamma_cm-1": 408, "frequencies_at_zone_boundary_cm-1": {"q = (0, 0, 1)": [37, 37, 64, 64, 80, 80, 86, 86, 107, 107, 112, 112, 149, 149, 159, 159, 206, 206, 329, 329, 370, 370, 406, 406], "q = (1/2, 1/2, 0)": [50, 50, 64, 64, 70, 70, 91, 91, 100, 100, 118, 118, 137, 137, 176, 176, 204, 204, 324, 324, 384, 384, 393, 393], "q = (1/2, 0, 1/2)": [52, 57, 64, 67, 68, 82, 84, 87, 102, 103, 105, 124, 125, 152, 156, 187, 190, 217, 317, 326, 373, 390, 391, 398]}, "dispersion_cm-1": {"(ζ, 0, 0)": {"ζ = 0": [0, 0, 0, 69, 69, 70, 82, 91, 95, 96, 111, 121, 139, 162, 171, 171, 196, 224, 313, 330, 374, 379, 387, 408], "ζ = 1/4*": [25, 29, 52, 68, 72, 76, 83, 87, 95, 97, 106, 117, 138, 160, 164, 180, 194, 221, 314, 329, 374, 384, 387, 407], "ζ = 1/2*": [41, 50, 63, 69, 82, 82, 84, 89, 99, 102, 105, 110, 131, 154, 157, 184, 195, 215, 319, 328, 372, 383, 393, 405], "ζ = 3/4*": [42, 51, 59, 64, 81, 82, 83, 89, 103, 106, 109, 119, 139, 152, 153, 169, 205, 209, 325, 328, 370, 375, 402, 405], "ζ = 1": [37, 37, 64, 64, 80, 80, 86, 86, 107, 107, 112, 112, 149, 149, 159, 159, 206, 206, 329, 329, 370, 370, 406, 406]}, "(ζ, ζ, 0)": {"ζ = 0": [0, 0, 0, 69, 69, 70, 82, 91, 95, 96, 111, 121, 139, 162, 171, 171, 196, 224, 313, 330, 374, 379, 387, 408], "ζ = 1/8*": [19, 22, 38, 68, 70, 74, 83, 89, 95, 98, 112, 116, 139, 159, 169, 177, 195, 223, 314, 330, 375, 380, 388, 406], "ζ = 1/4*": [34, 40, 64, 67, 74, 79, 83, 85, 91, 101, 107, 113, 137, 151, 170, 186, 190, 219, 316, 329, 377, 383, 390, 402], "ζ = 3/8*": [44, 51, 66, 67, 71, 73, 87, 89, 101, 102, 107, 117, 135, 143, 172, 183, 195, 212, 320, 327, 380, 386, 392, 396], "ζ = 1/2": [50, 50, 64, 64, 70, 70, 91, 91, 100, 100, 118, 118, 137, 137, 176, 176, 204, 204, 324, 324, 384, 384, 393, 393]}, "(0, 0, ζ)": {"ζ = 0": [0, 0, 0, 69, 69, 70, 91, 95, 95, 96, 111, 111, 149, 162, 162, 171, 196, 224, 321, 330, 374, 374, 387, 387], "ζ = 1/4*": [23, 23, 35, 67, 67, 69, 94, 94, 96, 96, 110, 110, 146, 162, 162, 175, 192, 224, 320, 329, 375, 375, 390, 390], "ζ = 1/2*": [40, 40, 62, 66, 66, 68, 92, 95, 95, 99, 109, 109, 141, 161, 161, 180, 184, 221, 321, 329, 374, 374, 396, 396], "ζ = 3/4*": [40, 40, 65, 66, 73, 73, 91, 91, 102, 104, 111, 111, 140, 160, 160, 164, 196, 215, 325, 330, 371, 371, 403, 403], "ζ = 1": [37, 37, 64, 64, 80, 80, 86, 86, 107, 107, 112, 112, 149, 149, 159, 159, 206, 206, 329, 329, 370, 370, 406, 406]}}, "density_of_states": {"bin_width_cm-1": 25, "percent_of_modes": [0, 5, 16, 17, 13, 7, 6, 7, 5, 0, 0, 0, 5, 4, 3, 12, 2]}, "mean_frequency_cm-1": 175, "mean_frequency_by_element_cm-1": {"Ba": 81, "Si": 319, "As": 150}, "debye_temperature_of_the_mean_frequency_K": 336, "widest_gap_cm-1": 89, "branch_groups": [{"branches": 18, "range_cm-1": [0, 224], "kinetic_energy_percent": {"As": 60, "Ba": 33}}, {"branches": 2, "range_cm-1": [313, 330], "kinetic_energy_percent": {"Si": 78, "As": 22}}, {"branches": 4, "range_cm-1": [370, 408], "kinetic_energy_percent": {"Si": 82, "As": 18}}], "zero_point_energy_meV_per_atom": 32.6, "vibrational_free_energy_meV_per_atom": {"50 K": 32, "100 K": 27, "200 K": 5, "298 K": -27, "600 K": -169, "1000 K": -415}, "vibrational_entropy_J_per_K_mol_atoms": {"50 K": 5.4, "100 K": 14.1, "200 K": 27.1, "298 K": 35.9, "600 K": 52.6, "1000 K": 65.2}, "isochoric_heat_capacity_J_per_K_mol_atoms": {"50 K": 9.3, "100 K": 15.8, "200 K": 21.2, "298 K": 23.0, "600 K": 24.4, "1000 K": 24.8}, "isochoric_specific_heat_at_298_K_J_per_g_K": 0.292, "mean_on_site_force_constant_N_per_m": {"Ba": 61, "Si": 186, "As": 132}, "rms_displacement_along_one_axis_at_298_K_Å": {"Ba": 0.11, "Si": 0.091, "As": 0.102}, "rms_displacement_along_one_axis_at_0_K_Å": {"Ba": 0.042, "Si": 0.05, "As": 0.045}, "rms_displacement_by_axis_at_298_K_Å": {"Ba": {"c": 0.124, "perpendicular to c": 0.102}, "Si": {"c": 0.095, "perpendicular to c": 0.089}, "As": {"c": 0.125, "perpendicular to c": 0.089}}}, "structure": {"cell": {"a": 7.331, "c": 7.954}, "sites": [["Ba", "4a", 0, 0, 0], ["Si", "4b", 0, 0, 0.5], ["As", "8d", 0.3483, 0.25, 0.125]], "relaxed_in": "r²SCAN+rVV10", "starting_structure": "a calculated one from the Alexandria database"}, "ground_state": {"method": "r²SCAN+rVV10", "program": "dft", "energy_above_hull_meV_per_atom": 23, "magnetic_order": "none"}, "notes_on_the_results": {"notes": ["For the interpolation, each force constant, apart from the dipoles' part, which is summed by Ewald's method, is shared among its pair's periodic images, with weights that fall as the seventh power of their distance, and the shares are then adjusted to meet Born and Huang's conditions of rotational invariance and zero stress. That leaves the modes at the superlattice's own wavevectors as they were calculated.", "The zone's boundary is listed only where a wave doubles the cell. The softest mode there has 57% of its kinetic energy on As and 40% on Ba. As moves furthest.", "The dispersion's lines are in the reciprocal axes of the conventional cell, and run from Γ up to the wave that doubles the primitive cell. A point with * is interpolated, which is least sure for the lowest branches, and can make a real mode imaginary, or an imaginary one real. At ζ = 0 the longitudinal modes have their shift for that direction.", "The remaining notes are on the crystal's structure and ground state.", "The crystal lies 23 meV per atom above another structure of this formula, one from Alexandria in space group C2/c.", "At its size, the gap in r²SCAN+rVV10 is typically 20 to 40% too narrow, by our tests, and can be under half the real one."]}, "run_times": {"this_property": ["r²SCAN+rVV10 single point (8 atoms, 256 k-points): 58 s on 4 vCPUs (Intel Xeon).", "r²SCAN+rVV10 single point, 30 runs: from 9 s (8 atoms, 256 k-points) to 60 s (16 atoms, 128 k-points) on 16 vCPUs, summing to 18 min.", "r²SCAN DFPT permittivity and Born charges with their ground state (8 atoms, 192 k-points, further k-points of its own for the field's response): 82 s on 16 vCPUs (Intel Xeon).", "phonopy, phonon spectrum and thermal properties from given force constants (8 atoms): 2 s on 4 vCPUs (Intel Xeon).", "phonopy, phonon spectrum and thermal properties from given force constants (8 atoms): 3 s on 1 vCPU (Intel Xeon).", "phonopy, phonon density of states from given force constants (8 atoms): 1 s on 1 vCPU (Intel Xeon).", "phonopy, phonon dispersion from given force constants (8 atoms): 1 s on 1 vCPU (Intel Xeon).", "Together these used 5.1 vCPU-hours."]}}